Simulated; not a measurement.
{"material": "P-3m1 TiTe₂(0001) on P4/nmm HfSiS(001)", "family": "joints between two conductors", "design": {"substrate": "HfSiS", "film": "TiTe2", "fit": 1}, "method": "One abrupt interface between two stoichiometric slabs in vacuum, at 0 K, with the film strained to the substrate. Indices are on the axes of each space group's standard setting. Each crystal was relaxed beforehand in r²SCAN+rVV10 in VASP. The learned potential PET-MAD ranked its faces and endings, and with D3 chose the arrangement, and but for magnetic metals and some other magnets set the film's thinning and inner displacements and each slab's far face, which DFT holds as they are. r²SCAN+rVV10 in our DFT code (PAW, 480 eV, dipole correction) relaxed up to 6 Å on each side of the interface, and the same atoms of each slab alone, for up to three pairs of endings. The values are those of the pair with the highest work of separation less the cost of its two cuts, which is the potential's less what the bare slabs gain in DFT.", "check_against_measurements": {"summary": "The works were compared with published values for 30 pairs. The 6 pairs of solid elements, whose values rest on estimated surface energies, were 0.27 J/m² off (root mean square), but the 24 of a metal on a carbide, nitride or boride, mostly measured as liquid drops and then raised by 28% (the median by which the solid metals' calculated surface energies exceed their liquids' measured surface tensions), were 1.3 J/m² too high on average, and their differences hardly beat predicting none (1.15 against 1.26 J/m²). The work functions of 41 faces, nearly all of elements, were 0.31 eV off, and 0.11 eV too low on average. Works between other compounds, and the distance, are unchecked. About a fifth of the library was added after this comparison: most of its magnets, ordered alloys and semimetals, every crystal of over 24 atoms, and those with Pr, Nd or a noble gas.", "properties": {"work of separation": {"bar": "missed, with an error in a change of 1.18 J/m², against a bar of 0.45 and 1.44 for predicting no change", "least_change_taken_as_resolved": "1.45 J/m²"}, "contact potential": {"bar": "missed, with an error in a change of 0.41 eV, against a bar of 0.30 and 0.82 for predicting no change", "least_change_taken_as_resolved": "0.45 eV"}}}, "warnings": ["Nothing tests how far the two crystals would react in time, or whether this interface could be grown. Other faces, endings or oxygen contents can give very different values."], "caution": "Some of these results are doubtful; see the notes after them.", "substrate": {"formula": "HfSiS", "space_group": "P4/nmm", "lattice_lengths_A": [3.515, 3.515, 7.999], "face": "(001)", "cells_in_the_ending": 1, "outer_planes_before_relaxing": "S, Hf at 0.9 Å", "on_the_relaxed_bare_face": "each element's outermost atom lies at a depth of 0.0 Å for S, 1.0 Å for Hf and 3.1 Å for Si", "bare_work_function_eV": 4.74}, "film": {"formula": "TiTe2", "space_group": "P-3m1", "lattice_lengths_A": [3.782, 3.782, 6.66], "face": "(0001)", "cells_in_the_ending": 1, "outer_planes_before_relaxing": "Te, Ti at 1.7 Å", "on_the_relaxed_bare_face": "each element's outermost atom lies at a depth of 0.0 Å for Te and 1.7 Å for Ti", "note": "The lattice lengths are the unstrained crystal's, and the bare levels the strained film's.", "bare_work_function_eV": 5.0}, "fit": "12 cells of TiTe₂(0001) on 12 of HfSiS(001), with [1-210] along [130], in 148.2 Å² and 216 atoms; the film is strained by +3.3% and −3.5% in the plane and +0.5% along its normal", "values": {"work_of_separation_J_per_m2": 0.3, "shortest_distance_across_A": 3.53, "contact_potential_eV": 0.26}, "standard_errors": {}, "definitions": {"work_of_separation_J_per_m2": "The energy to part the interface into two relaxed slabs, with the film still strained.", "shortest_distance_across_A": "The shortest distance between an atom of the substrate and one of the film.", "contact_potential_eV": "The film's work function less the substrate's, on the bare faces that join."}, "search": ["the learned potential PET-MAD, with D3's dispersion, relaxed 32 placings, and has a work of separation of 0.31 J/m² for this one", "HfSiS ends, before relaxing and in one cell of its face, in S, Hf at 0.9 Å", "TiTe₂ ends, before relaxing and in one cell of its face, in Te, Ti at 1.7 Å"], "other_endings": [], "bonding": "shortest distance across 3.53 Å (Te–S, the film's atom first); contacts within 1.17 times their covalent radii and 0.7 Å of both atoms' shortest: none", "structure": {"cell_A": [[3.515, 10.544, 0.0], [-14.059, 0.0, 0.0], [0.0, 0.0, 40.96]], "symbols": "S Hf Si Si Hf S S Hf Si Si Hf S S Hf Si Si Hf S S Hf Si Si Hf S S Hf Si Si Hf S S Hf Si Si Hf S S Hf Si Si Hf S S Hf Si Si Hf S S Hf Si Si Hf S S Hf Si Si Hf S S Hf Si Si Hf S S Hf Si Si Hf S S Hf Si Si Hf S S Hf Si Si Hf S S Hf Si Si Hf S S Hf Si Si Hf S S Hf Si Si Hf S S Hf Si Si Hf S S Hf Si Si Hf S S Hf Si Si Hf S S Hf Si Si Hf S S Hf Si Si Hf S S Hf Si Si Hf S S Hf Si Si Hf S Te Ti Te Te Ti Te Te Ti Te Te Ti Te Te Ti Te Te Ti Te Te Ti Te Te Ti Te Te Ti Te Te Ti Te Te Ti Te Te Ti Te Te Ti Te Te Ti Te Te Ti Te Te Ti Te Te Ti Te Te Ti Te Te Ti Te Te Ti Te Te Ti Te Te Ti Te Te Ti Te Te Ti Te", "substrate_atoms": 144, "positions_from_the_learned_potential_A": [[-8.79, 0.0, 6.73], [-10.54, 1.76, 7.71], [-10.55, 0.0, 9.82], [-8.79, 1.76, 9.82], [-8.79, 0.0, 11.95], [-10.54, 1.76, 12.84], [-8.79, 0.0, 14.77], [-10.54, 1.76, 15.66], [-7.03, 10.54, 17.78], [-8.79, 1.76, 17.78], [-8.78, 0.0, 19.91], [-10.54, 1.75, 20.87], [-8.79, 3.52, 6.73], [-10.54, 5.27, 7.71], [-10.55, 3.52, 9.82], [-8.79, 5.27, 9.82], [-8.79, 3.51, 11.95], [-10.54, 5.27, 12.84], [-8.79, 3.51, 14.77], [-10.54, 5.27, 15.66], [-10.55, 3.51, 17.78], [-8.79, 5.27, 17.79], [-8.79, 3.51, 19.9], [-10.56, 5.25, 20.87], [-8.79, 7.03, 6.73], [-10.54, 8.79, 7.71], [-10.55, 7.03, 9.82], [-8.79, 8.79, 9.82], [-8.79, 7.03, 11.95], [-10.54, 8.79, 12.84], [-8.79, 7.03, 14.77], [-10.54, 8.79, 15.66], [-10.55, 7.03, 17.78], [-8.79, 8.79, 17.79], [-8.79, 7.03, 19.91], [-10.55, 8.78, 20.88], [-5.27, 0.0, 6.73], [-7.03, 1.76, 7.71], [-7.03, 0.0, 9.82], [-5.27, 1.76, 9.82], [-5.27, 0.0, 11.95], [-7.03, 1.76, 12.84], [-5.27, 0.0, 14.77], [-7.03, 1.76, 15.66], [-7.03, 0.0, 17.78], [-5.27, 1.76, 17.78], [-5.27, 0.0, 19.9], [-7.01, 1.77, 20.87], [-5.27, 3.52, 6.73], [-7.03, 5.27, 7.71], [-7.03, 3.52, 9.82], [-5.27, 5.27, 9.82], [-5.27, 3.51, 11.95], [-7.03, 5.27, 12.84], [-5.27, 3.51, 14.77], [-7.03, 5.27, 15.66], [-7.03, 3.52, 17.78], [-5.28, 5.28, 17.78], [-5.27, 3.52, 19.89], [-7.04, 5.28, 20.87], [-5.27, 7.03, 6.73], [-7.03, 8.79, 7.71], [-7.03, 7.03, 9.82], [-5.27, 8.79, 9.82], [-5.27, 7.03, 11.95], [-7.03, 8.79, 12.84], [-5.27, 7.03, 14.77], [-7.03, 8.79, 15.66], [-7.03, 7.03, 17.78], [-5.27, 8.79, 17.79], [-5.27, 7.04, 19.91], [-7.03, 8.78, 20.87], [-1.76, 0.0, 6.73], [-3.51, 1.76, 7.71], [-3.52, 0.0, 9.82], [-1.76, 1.76, 9.82], [-1.76, 0.0, 11.95], [-3.51, 1.76, 12.84], [-1.76, 0.0, 14.77], [-3.51, 1.76, 15.66], [0.0, 10.54, 17.78], [-1.76, 1.75, 17.78], [1.76, 10.54, 19.9], [-3.5, 1.77, 20.85], [-1.76, 3.52, 6.73], [-3.51, 5.27, 7.71], [-3.52, 3.52, 9.82], [-1.76, 5.27, 9.82], [-1.76, 3.51, 11.95], [-3.51, 5.27, 12.84], [-1.76, 3.51, 14.77], [-3.51, 5.27, 15.66], [-3.52, 3.52, 17.78], [-1.76, 5.28, 17.78], [-1.76, 3.52, 19.89], [-3.52, 5.28, 20.84], [-1.76, 7.03, 6.73], [-3.51, 8.79, 7.71], [-3.52, 7.03, 9.82], [-1.76, 8.79, 9.82], [-1.76, 7.03, 11.95], [-3.51, 8.79, 12.84], [-1.76, 7.03, 14.77], [-3.51, 8.79, 15.66], [-3.52, 7.03, 17.78], [-1.76, 8.79, 17.78], [-1.76, 7.04, 19.9], [-3.51, 8.8, 20.88], [-12.3, 0.0, 6.73], [0.0, 1.76, 7.71], [-0.0, 0.0, 9.82], [-12.3, 1.76, 9.82], [-12.3, 0.0, 11.95], [0.0, 1.76, 12.84], [-12.3, 0.0, 14.77], [0.0, 1.76, 15.66], [-10.54, 10.54, 17.78], [-12.3, 1.75, 17.78], [-8.78, 10.54, 19.91], [0.01, 1.75, 20.84], [-12.3, 3.52, 6.73], [0.0, 5.27, 7.71], [-0.0, 3.52, 9.82], [1.76, 5.27, 9.82], [-12.3, 3.51, 11.95], [0.0, 5.27, 12.84], [-12.3, 3.51, 14.77], [0.0, 5.27, 15.66], [0.0, 3.51, 17.77], [1.76, 5.27, 17.78], [-12.3, 3.51, 19.89], [-0.02, 5.26, 20.85], [1.76, 7.03, 6.73], [0.0, 8.79, 7.71], [-0.0, 7.03, 9.82], [1.76, 8.79, 9.82], [1.76, 7.03, 11.95], [-0.0, 8.79, 12.84], [1.76, 7.03, 14.77], [-0.0, 8.79, 15.66], [-0.0, 7.03, 17.78], [1.76, 8.79, 17.78], [1.76, 7.03, 19.9], [0.0, 8.79, 20.88], [-0.01, 0.29, 34.23], [-10.05, 8.73, 32.51], [-8.38, 10.18, 30.8], [-14.01, 0.15, 27.63], [-10.01, 8.63, 25.89], [-8.38, 10.09, 24.14], [-10.26, 1.17, 34.23], [-6.24, 9.61, 32.51], [-8.09, 0.51, 30.8], [-10.21, 1.01, 27.59], [-6.23, 9.47, 25.84], [-8.07, 0.37, 24.15], [-6.45, 2.05, 34.23], [-2.44, 10.49, 32.51], [-4.28, 1.39, 30.8], [-6.44, 1.89, 27.62], [-2.44, 10.34, 25.91], [-4.26, 1.24, 24.26], [-2.65, 2.92, 34.23], [-2.14, 0.82, 32.51], [-0.47, 2.27, 30.8], [-2.62, 2.78, 27.68], [-2.11, 0.7, 25.97], [-0.46, 2.16, 24.28], [1.16, 3.8, 34.23], [-12.4, 1.7, 32.51], [-10.72, 3.15, 30.8], [-12.81, 3.68, 27.66], [-12.35, 1.6, 25.92], [-10.7, 3.05, 24.21], [-9.09, 4.68, 34.23], [-8.59, 2.58, 32.51], [-6.92, 4.03, 30.8], [-9.02, 4.55, 27.6], [-8.57, 2.45, 25.88], [-6.86, 3.87, 24.2], [-5.28, 5.56, 34.23], [-4.78, 3.46, 32.51], [-3.11, 4.91, 30.8], [-5.26, 5.43, 27.63], [-4.73, 3.31, 25.96], [-3.04, 4.74, 24.28], [-1.47, 6.44, 34.23], [-0.97, 4.34, 32.51], [0.7, 5.79, 30.8], [-1.44, 6.32, 27.67], [-0.9, 4.23, 26.01], [0.74, 5.67, 24.28], [2.33, 7.32, 34.23], [-11.22, 5.22, 32.51], [-9.55, 6.66, 30.8], [-11.65, 7.21, 27.63], [-11.16, 5.13, 25.92], [-9.5, 6.56, 24.17], [-7.92, 8.2, 34.23], [-7.42, 6.1, 32.51], [-5.74, 7.54, 30.8], [-7.87, 8.07, 27.58], [-7.36, 5.96, 25.87], [-5.67, 7.38, 24.14], [-4.11, 9.07, 34.23], [-3.61, 6.98, 32.51], [-1.94, 8.42, 30.8], [-4.11, 8.94, 27.6], [-3.57, 6.84, 25.92], [-1.88, 8.26, 24.22], [-0.3, 9.95, 34.23], [0.2, 7.85, 32.51], [1.87, 9.3, 30.8], [-0.3, 9.82, 27.66], [0.24, 7.75, 25.97], [1.88, 9.19, 24.23]], "relaxed_positions_A": [[-8.79, 0.0, 6.73], [-10.54, 1.76, 7.71], [-10.55, 0.0, 9.82], [-8.79, 1.76, 9.82], [-8.79, 0.0, 11.95], [-10.54, 1.76, 12.84], [-8.79, 0.0, 14.77], [-10.54, 1.76, 15.66], [-7.03, 10.54, 17.8], [-8.79, 1.76, 17.8], [-8.79, -0.0, 19.94], [-10.54, 1.74, 20.9], [-8.79, 3.52, 6.73], [-10.54, 5.27, 7.71], [-10.55, 3.52, 9.82], [-8.79, 5.27, 9.82], [-8.79, 3.51, 11.95], [-10.54, 5.27, 12.84], [-8.79, 3.51, 14.77], [-10.54, 5.27, 15.66], [-10.54, 3.51, 17.8], [-8.79, 5.27, 17.8], [-8.79, 3.51, 19.93], [-10.56, 5.26, 20.91], [-8.79, 7.03, 6.73], [-10.54, 8.79, 7.71], [-10.55, 7.03, 9.82], [-8.79, 8.79, 9.82], [-8.79, 7.03, 11.95], [-10.54, 8.79, 12.84], [-8.79, 7.03, 14.77], [-10.54, 8.79, 15.66], [-10.54, 7.03, 17.81], [-8.79, 8.78, 17.8], [-8.79, 7.03, 19.94], [-10.54, 8.78, 20.91], [-5.27, 0.0, 6.73], [-7.03, 1.76, 7.71], [-7.03, 0.0, 9.82], [-5.27, 1.76, 9.82], [-5.27, 0.0, 11.95], [-7.03, 1.76, 12.84], [-5.27, 0.0, 14.77], [-7.03, 1.76, 15.66], [-7.03, 0.0, 17.81], [-5.27, 1.76, 17.8], [-5.27, 0.0, 19.93], [-7.01, 1.77, 20.91], [-5.27, 3.52, 6.73], [-7.03, 5.27, 7.71], [-7.03, 3.52, 9.82], [-5.27, 5.27, 9.82], [-5.27, 3.51, 11.95], [-7.03, 5.27, 12.84], [-5.27, 3.51, 14.77], [-7.03, 5.27, 15.66], [-7.03, 3.52, 17.8], [-5.27, 5.28, 17.8], [-5.27, 3.52, 19.93], [-7.04, 5.28, 20.9], [-5.27, 7.03, 6.73], [-7.03, 8.79, 7.71], [-7.03, 7.03, 9.82], [-5.27, 8.79, 9.82], [-5.27, 7.03, 11.95], [-7.03, 8.79, 12.84], [-5.27, 7.03, 14.77], [-7.03, 8.79, 15.66], [-7.03, 7.03, 17.8], [-5.27, 8.79, 17.8], [-5.28, 7.04, 19.94], [-7.03, 8.78, 20.91], [-1.76, 0.0, 6.73], [-3.51, 1.76, 7.71], [-3.52, 0.0, 9.82], [-1.76, 1.76, 9.82], [-1.76, 0.0, 11.95], [-3.51, 1.76, 12.84], [-1.76, 0.0, 14.77], [-3.51, 1.76, 15.66], [0.0, 10.54, 17.8], [-1.76, 1.76, 17.8], [1.76, 10.54, 19.93], [-3.49, 1.77, 20.89], [-1.76, 3.52, 6.73], [-3.51, 5.27, 7.71], [-3.52, 3.52, 9.82], [-1.76, 5.27, 9.82], [-1.76, 3.51, 11.95], [-3.51, 5.27, 12.84], [-1.76, 3.51, 14.77], [-3.51, 5.27, 15.66], [-3.52, 3.52, 17.8], [-1.76, 5.28, 17.8], [-1.76, 3.52, 19.92], [-3.53, 5.29, 20.88], [-1.76, 7.03, 6.73], [-3.51, 8.79, 7.71], [-3.52, 7.03, 9.82], [-1.76, 8.79, 9.82], [-1.76, 7.03, 11.95], [-3.51, 8.79, 12.84], [-1.76, 7.03, 14.77], [-3.51, 8.79, 15.66], [-3.52, 7.03, 17.8], [-1.76, 8.79, 17.8], [-1.76, 7.03, 19.93], [-3.52, 8.8, 20.92], [-12.3, 0.0, 6.73], [0.0, 1.76, 7.71], [-0.0, 0.0, 9.82], [-12.3, 1.76, 9.82], [-12.3, 0.0, 11.95], [0.0, 1.76, 12.84], [-12.3, 0.0, 14.77], [0.0, 1.76, 15.66], [-10.54, 10.54, 17.8], [-12.3, 1.75, 17.8], [-8.78, 10.54, 19.94], [0.01, 1.75, 20.88], [-12.3, 3.52, 6.73], [0.0, 5.27, 7.71], [-0.0, 3.52, 9.82], [1.76, 5.27, 9.82], [-12.3, 3.51, 11.95], [0.0, 5.27, 12.84], [-12.3, 3.51, 14.77], [0.0, 5.27, 15.66], [0.0, 3.51, 17.8], [1.76, 5.27, 17.8], [-12.3, 3.51, 19.92], [-0.02, 5.26, 20.89], [1.76, 7.03, 6.73], [0.0, 8.79, 7.71], [-0.0, 7.03, 9.82], [1.76, 8.79, 9.82], [1.76, 7.03, 11.95], [0.0, 8.79, 12.84], [1.76, 7.03, 14.77], [0.0, 8.79, 15.66], [-0.0, 7.03, 17.8], [1.76, 8.79, 17.8], [1.76, 7.03, 19.93], [0.0, 8.79, 20.92], [-0.0, 0.31, 34.39], [-10.05, 8.76, 32.68], [-8.37, 10.2, 30.97], [-14.01, 0.16, 27.71], [-10.01, 8.64, 25.98], [-8.38, 10.08, 24.24], [-10.26, 1.19, 34.39], [-6.24, 9.64, 32.68], [-8.08, 0.54, 30.97], [-10.21, 1.02, 27.66], [-6.22, 9.49, 25.93], [-8.07, 0.36, 24.24], [-6.45, 2.07, 34.39], [-2.43, 10.51, 32.68], [-4.27, 1.42, 30.97], [-6.44, 1.89, 27.69], [-2.43, 10.34, 25.99], [-4.26, 1.23, 24.33], [-2.64, 2.95, 34.39], [-2.14, 0.85, 32.68], [-0.47, 2.3, 30.97], [-2.61, 2.79, 27.74], [-2.12, 0.71, 26.04], [-0.46, 2.16, 24.35], [1.17, 3.83, 34.39], [-12.39, 1.73, 32.68], [-10.72, 3.17, 30.97], [-12.82, 3.68, 27.73], [-12.36, 1.61, 26.0], [-10.71, 3.05, 24.29], [-9.08, 4.71, 34.39], [-8.58, 2.61, 32.68], [-6.91, 4.05, 30.97], [-9.02, 4.54, 27.68], [-8.56, 2.46, 25.96], [-6.86, 3.87, 24.28], [-5.28, 5.58, 34.39], [-4.77, 3.48, 32.68], [-3.1, 4.93, 30.97], [-5.25, 5.42, 27.7], [-4.75, 3.32, 26.03], [-3.04, 4.73, 24.35], [-1.47, 6.46, 34.39], [-0.97, 4.36, 32.68], [0.71, 5.81, 30.97], [-1.44, 6.32, 27.74], [-0.92, 4.23, 26.08], [0.75, 5.66, 24.35], [2.34, 7.34, 34.39], [-11.22, 5.24, 32.68], [-9.55, 6.69, 30.97], [-11.65, 7.21, 27.71], [-11.16, 5.13, 26.02], [-9.51, 6.55, 24.27], [-7.91, 8.22, 34.39], [-7.41, 6.12, 32.68], [-5.74, 7.57, 30.97], [-7.86, 8.06, 27.66], [-7.37, 5.97, 25.96], [-5.69, 7.38, 24.24], [-4.1, 9.1, 34.39], [-3.6, 7.0, 32.68], [-1.93, 8.45, 30.97], [-4.1, 8.93, 27.67], [-3.57, 6.83, 26.0], [-1.89, 8.25, 24.3], [-0.3, 9.98, 34.39], [0.21, 7.88, 32.68], [1.88, 9.32, 30.97], [-0.29, 9.82, 27.72], [0.24, 7.74, 26.04], [1.89, 9.19, 24.31]], "largest_force_eV_per_A": 0.017}, "notes_on_the_results": {"warnings": ["HfSiS has few states at its Fermi level, which its faces, strain or doping can therefore move, and it's calculated without spin–orbit coupling."]}, "run_times": ["structure search with the learned potential PET-MAD and D3 (216 atoms): 262 s on 16 vCPUs (AMD EPYC).", "r²SCAN+rVV10 relaxation of a slab in our DFT code, 3 runs (72 to 216 atoms): 82 to 968 s each on 16 vCPUs (AMD EPYC, Intel Xeon).", "r²SCAN+rVV10 single point of a slab in our DFT code (216 atoms): 675 s on 60 vCPUs (Intel Xeon).", "r²SCAN+rVV10 single point of a slab in our DFT code, 2 runs (72 to 144 atoms): 122 to 128 s each on 16 vCPUs (AMD EPYC, Intel Xeon)."]}